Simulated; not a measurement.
{"material": "amorphous C₆₁Si₃₉ at 2.772 g/cm³", "family": "covalent amorphous films", "design": {"base": "Si", "second": "C", "second_percent": 61, "third": null, "third_percent": 0, "fourth": null, "fourth_percent": 0, "packing": 103}, "nominal_atomic_percent": {"C": 61.0, "Si": 39.0}, "method": "One cell of this glass, which learned potentials quenched from the melt and DFT then relaxed. One cell's values scatter about the glass's. Springs hindered gas molecules from forming while it was hot, and where there is Si they also hinder any O from bonding to C or H. The density is an input. So fast a quench leaves far more dangling bonds than a real film has, and the composition may really crystallise or unmix. VASP then calculated the cells in r²SCAN+rVV10 at one k-point, without spin. A cell counts as relaxed if no force is over 0.15 eV/Å. A learned potential proposes how the ions follow a strain or a field, and directions in which it slides are pinned. That can leave one cell's modulus a fifth too high. The moduli are Voigt's averages, an upper bound. Neighbours are counted within 0.4 Å of the sum of their covalent radii but not across four-membered rings, and their means are over the atoms other than hydrogen. The mean bond length averages each kind of bond's median, and leaves out bonds to hydrogen. The formation energy is from the elements' crystals and molecules, whose runs had their own cutoff and k-meshes, with no correction. The electrons' responses are plain r²SCAN's. The spectrum is of independent electrons on a finer mesh, with the empty bands raised by HSE06's shift. The index is at 633 nm, from ε∞ in a finite field, with that spectrum's dispersion. A defect's absorption can pull a cell's index below √ε∞.", "check_against_measurements": {"summary": "Against measurements on deposited films, at their measured densities, this method's mean error, and its root-mean-square error in a change, were: Young's modulus 15% high and 31% (9 cases, and 4 with no value); index 31% high and 76% (10 cases, and 7 with no value); dielectric constant κ 4% low and 23% (13 cases, and 1 with no value). Over amorphous materials of all sorts, they were 1% high and 2% for 50 bond lengths, and 1% high and 13% for 53 coordination numbers. The index did no better than predicting no change. No formation energy or thermal conductivity was compared.", "properties": {"Young's modulus": {"bar": "missed, with an error in a change of 31%, against a bar of 22% and 143% for predicting no change", "least_change_taken_as_resolved": "37%"}, "dielectric constant κ": {"bar": "missed, with an error in a change of 23%, against a bar of 15% and 40% for predicting no change", "least_change_taken_as_resolved": "27%"}, "mean bond length": {"bar": "missed, with an error in a change of 2.7% among films, against a bar of 2% and 22% for predicting no change", "least_change_taken_as_resolved": "4%"}, "mean coordination number": {"bar": "missed, with an error in a change of 13% (15% among films), against a bar of 10% and 69% for predicting no change", "least_change_taken_as_resolved": "17%"}}, "failed": {"refractive index": "an error in a change of 76%, against a bar of 3.5% and 18% for predicting no change"}}, "atoms_in_the_cell": {"C": 61, "Si": 39}, "density_g_per_cm3": 2.772, "youngs_modulus_gpa": 253.317, "mean_coordination": 3.7, "mean_bond_length_angstrom": 1.828, "formation_energy_ev_per_atom": 0.402, "pressure_gpa": -1.593, "bulk_modulus_gpa": 151.741, "shear_modulus_gpa": 103.668, "hse06_gap_between_levels_at_gamma_ev": 0.5, "failures": ["It gave no response to a field. Its gap in r²SCAN is under 0.25 eV, which is too narrow for a finite field."], "structure_from_the_learned_potential": {"cubic_cell_side_angstrom": 10.307, "positions_angstrom": {"C": [[4.792, 0.56, 5.192], [6.098, 9.03, 7.91], [6.337, 6.176, 4.842], [2.01, 2.211, 5.776], [9.658, 7.358, 3.189], [3.012, 0.413, 10.191], [3.949, 1.819, 2.509], [1.139, 9.205, 3.376], [9.031, 4.313, 4.97], [0.065, 4.572, 8.577], [6.063, 3.896, 1.43], [2.926, 6.733, 3.957], [0.958, 1.891, 1.701], [4.33, 2.272, 7.669], [7.309, 3.453, 2.045], [0.278, 8.14, 5.573], [2.907, 9.856, 7.252], [6.227, 4.959, 4.139], [1.643, 2.641, 4.392], [0.048, 8.384, 4.066], [8.372, 1.616, 9.377], [0.886, 3.693, 3.974], [4.64, 7.83, 5.587], [6.872, 2.656, 6.179], [2.368, 5.867, 4.953], [8.068, 5.405, 0.201], [3.307, 7.262, 8.643], [7.984, 6.304, 7.61], [7.699, 8.38, 0.48], [3.114, 9.414, 0.776], [1.623, 9.352, 7.872], [0.956, 5.728, 5.328], [5.281, 5.008, 8.971], [8.251, 0.286, 2.65], [8.287, 6.749, 3.422], [8.962, 9.101, 8.042], [7.387, 7.132, 4.506], [6.522, 0.26, 7.775], [3.955, 7.628, 4.263], [5.723, 8.864, 2.994], [6.816, 3.787, 7.023], [4.756, 6.538, 0.781], [8.926, 2.156, 0.178], [1.94, 10.158, 3.971], [3.036, 6.372, 2.546], [0.694, 6.963, 6.153], [0.177, 7.27, 9.716], [0.139, 10.016, 0.422], [5.293, 6.405, 5.881], [0.2, 4.658, 4.862], [9.187, 0.9, 5.294], [4.726, 7.903, 3.032], [7.545, 8.487, 5.204], [9.948, 7.07, 1.826], [9.876, 3.837, 7.547], [9.802, 0.855, 6.603], [4.207, 6.943, 2.057], [5.044, 4.1, 4.098], [5.965, 0.25, 0.498], [0.6, 7.377, 0.867], [1.546, 2.081, 8.71]], "Si": [[2.171, 1.474, 3.032], [1.311, 1.127, 10.288], [7.298, 1.888, 3.084], [9.361, 8.827, 9.805], [0.618, 3.696, 2.069], [8.402, 0.557, 7.904], [3.605, 5.608, 9.56], [6.969, 9.58, 1.768], [4.428, 3.659, 2.239], [6.544, 1.364, 9.454], [1.869, 3.985, 8.781], [4.063, 8.057, 10.21], [8.804, 9.738, 4.283], [5.634, 3.284, 8.505], [1.382, 8.971, 1.439], [8.785, 3.844, 0.963], [8.444, 4.689, 6.72], [5.757, 9.208, 4.824], [3.108, 1.012, 8.45], [6.143, 5.298, 0.285], [9.624, 0.954, 1.474], [7.906, 4.761, 3.487], [2.557, 4.951, 1.461], [0.13, 9.455, 6.947], [8.309, 2.469, 4.994], [4.273, 0.572, 1.181], [1.492, 7.607, 8.276], [0.591, 2.253, 7.118], [9.221, 5.963, 9.129], [5.169, 1.914, 3.916], [6.175, 5.627, 7.448], [3.937, 5.017, 5.422], [8.213, 6.823, 1.386], [6.119, 8.893, 9.791], [5.601, 1.362, 6.624], [2.842, 0.408, 5.562], [4.234, 8.474, 7.324], [7.685, 8.131, 7.153], [3.13, 3.4, 6.803]]}}, "structure_relaxed_by_dft": {"cubic_cell_side_angstrom": 10.307, "positions_angstrom": {"C": [[4.779, 0.502, 5.203], [6.109, 9.017, 7.929], [6.401, 6.167, 4.781], [2.041, 2.214, 5.779], [9.69, 7.407, 3.217], [3.011, 0.439, 10.192], [3.928, 1.794, 2.534], [1.148, 9.206, 3.386], [9.079, 4.366, 4.984], [0.072, 4.58, 8.634], [5.904, 3.767, 1.289], [2.932, 6.728, 4.002], [0.922, 1.882, 1.728], [4.352, 2.276, 7.646], [7.024, 3.084, 1.675], [0.275, 8.164, 5.593], [2.919, 9.86, 7.266], [6.306, 4.974, 4.001], [1.648, 2.642, 4.407], [0.07, 8.4, 4.091], [8.353, 1.625, 9.47], [0.914, 3.719, 3.979], [4.685, 7.805, 5.582], [6.848, 2.669, 6.06], [2.413, 5.938, 5.053], [8.004, 5.424, 0.274], [3.3, 7.271, 8.595], [7.998, 6.295, 7.634], [7.713, 8.396, 0.466], [3.111, 9.426, 0.787], [1.613, 9.376, 7.876], [0.982, 5.758, 5.362], [5.311, 5.007, 8.93], [8.245, 0.249, 2.667], [8.33, 6.852, 3.426], [8.971, 9.124, 8.055], [7.41, 7.168, 4.506], [6.526, 0.278, 7.81], [4.013, 7.59, 4.259], [5.758, 8.812, 2.978], [6.838, 3.765, 6.962], [4.617, 6.472, 0.746], [8.869, 2.077, 0.284], [1.969, 10.147, 3.983], [2.935, 6.411, 2.566], [0.68, 6.984, 6.187], [0.171, 7.269, 9.714], [0.143, 10.014, 0.42], [5.362, 6.365, 5.857], [0.249, 4.699, 4.862], [9.163, 0.974, 5.275], [4.743, 7.846, 3.016], [7.564, 8.512, 5.244], [9.976, 7.085, 1.835], [9.932, 3.864, 7.56], [9.753, 0.941, 6.628], [4.132, 6.919, 2.049], [5.066, 4.131, 4.011], [5.945, 0.227, 0.495], [0.61, 7.39, 0.866], [1.575, 2.109, 8.73]], "Si": [[2.163, 1.456, 3.053], [1.311, 1.127, 10.294], [7.23, 1.818, 3.02], [9.383, 8.816, 9.801], [0.599, 3.677, 2.096], [8.401, 0.551, 7.919], [3.64, 5.632, 9.469], [6.972, 9.562, 1.759], [4.33, 3.612, 2.258], [6.498, 1.352, 9.457], [1.882, 4.005, 8.778], [4.014, 8.075, 10.174], [8.776, 9.773, 4.34], [5.661, 3.282, 8.447], [1.393, 8.984, 1.451], [8.66, 3.964, 1.261], [8.498, 4.7, 6.716], [5.783, 9.184, 4.817], [3.135, 1.013, 8.443], [6.103, 5.304, 0.271], [9.641, 0.876, 1.554], [8.094, 4.895, 3.464], [2.503, 4.921, 1.564], [0.115, 9.517, 6.956], [8.322, 2.547, 4.888], [4.261, 0.555, 1.193], [1.459, 7.601, 8.236], [0.618, 2.274, 7.119], [9.2, 5.944, 9.174], [5.148, 1.87, 3.957], [6.234, 5.596, 7.411], [4.005, 5.029, 5.398], [8.23, 6.87, 1.399], [6.115, 8.868, 9.799], [5.617, 1.35, 6.6], [2.853, 0.38, 5.58], [4.237, 8.469, 7.302], [7.694, 8.142, 7.169], [3.156, 3.411, 6.779]]}}, "run_times": ["melt and quenches on learned NEPs in LAMMPS, and an anneal on PET-MAD-S 1.6, 6 runs (100 atoms): 4,578 to 7,301 s each on 4 vCPUs (AMD EPYC).", "r²SCAN+rVV10 relaxation in VASP, 6 runs (100 atoms): 265 to 920 s each on 16 vCPUs (AMD EPYC, Intel Xeon).", "r²SCAN response to a field in VASP, with no result, 3 runs: 33 to 75 s each on 16 vCPUs (AMD EPYC, Intel Xeon).", "r²SCAN+rVV10 elastic constants in VASP, 6 runs (100 atoms): 592 to 1,261 s each on 16 vCPUs (AMD EPYC).", "HSE06 levels in VASP, 4 runs (100 atoms): 84 to 386 s each on 16 vCPUs (AMD EPYC, Intel Xeon).", "r²SCAN optical spectrum in VASP, 4 runs (100 atoms): 282 to 481 s each on 16 vCPUs (AMD EPYC, Intel Xeon).", "r²SCAN response to a field in VASP (100 atoms): 1,684 s on 16 vCPUs (AMD EPYC).", "r²SCAN+rVV10 force constants in VASP (100 atoms): 857 s on 16 vCPUs (AMD EPYC)."]}